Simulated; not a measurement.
{"subject": "A step of wet etching: the Si–Ge bond of Si(GeH₃)(OH)₂–GeH₃, attacked in water by H₂O₂, as an oxidant, with 4 further water molecules", "context": "The cluster is a free molecule that stands for one site of SiGe, with no lattice to hold it. The etchant is met in peroxide baths. Clusters and etchants are crossed systematically, so this needn't be a workable etch, and one step's rate isn't a film's etch rate.", "cluster_smiles": "O[Si:1](O)([GeH3])[GeH3:2]", "etchant_smiles": "[OH:3][OH:4]", "numbered_atoms": "1 is the centre, 2 leaves it, and 3 or an atom like it attacks, and parts from 4. Protons on N, O, S and halogens are free to move, so the names are of the starting forms.", "total_charge": 0, "method": {"search": "A learned potential (OrbMol-v2), with a correction for the solvent that we fitted to DFT, searched at random for the complexes, intermediates and saddles, with protons passing directly or by way of the other molecules. It kept only paths on which the named etchant breaks the named bond, though a water may bind the centre too, and which leave the cluster's other bonds whole. So an attack by another of the molecules, on another bond or on a capping group may be faster. Most of that search ran on a quicker network that we taught to copy the potential, which then refined the lowest. All structures are closed shells, so no path by way of radicals, or of the solid's own electrons and holes, was searched.", "structures_and_vibrations": "B3LYP-D4 in PySCF, in a C-PCM continuum of water with SMD's radii (but at least 2 Å for metals), then converged the lowest candidates, followed each saddle downhill to both its ends by relaxations in short steps, and gave the vibrations, by differences of its forces. Its basis is def2-SVP on H to F, and def2-TZVP on heavier atoms without the main groups' f functions, with diffuse functions on N, chalcogens and halogens. Every structure, vibration and energy here is from DFT or beyond. ", "energies": "Final energies are single points by PySCF, in the def2-TZVPD basis with density fitting, in SMD's continuum of water at 25 °C, with SMD18's radii for Br and I and at least 2 Å for each metal. Elements past Kr have def2's scalar-relativistic core potentials, and there is no other relativity, no spin–orbit coupling and no counterpoise correction. The second continuum is C-PCM, with 1.2 times the van der Waals radii (1.32 Å for H, and at least 2.4 Å for metals) and no surface tensions. The values in a vacuum are on the same structures. There most ions with two or more negative charges don't bind their last electrons, which only the basis holds in. CCSD(T) is a composite estimate of its basis limit in a vacuum, with ωB97M-V's solvation energy added: Hartree–Fock in quadruple zeta, MP2's correlation extrapolated from triple and quadruple zeta (both by PySCF), and Psi4's DLPNO-CCSD(T) less its local MP2 in triple zeta, with its normal cut-offs, but for a tight one on pairs and looser ones on triples. The bases are jun-cc-pV(n+d)Z for H, B to F and Al to Cl, cc-pwCVnZ for the d block, and aug-cc-pwCVnZ less its highest diffuse shell for the heavier p block, with core potentials from Cu on. The d block's outer cores and the heavier p block's d shells are correlated, and other cores are frozen. On 14 small reactions of ours, the local approximation was 0.014 eV (0.6% of their mean size) from canonical CCSD(T) on average, and at most 0.04 eV (3%), and bound every complex a little too weakly.", "charges_and_bond_orders": "Charges, Wiberg's bond orders (both in intrinsic atomic orbitals) and frontier levels are ωB97M-V's in SMD. Atoms are numbered by their lines in that point's own structure, and angles are in degrees.", "free_energies": "A free energy adds to each method's energy the zero-point and thermal terms of a rigid rotor and harmonic oscillator, with Grimme's free-rotor entropy for soft modes, at 1 mol/L. Each state is the lowest arrangement that was found for it, with no symmetry number or entropy of conformers, so values are for one bond. Changes of conformer and of hydrogen bonds, the moves of protons away from an intermediate's centre or within the reactants' and products' complexes, and a metal's uptake of water are all taken to be fast.", "barriers_and_rates": "The barrier is the largest rise in free energy along the path, from the separate reactants, their complex, or any intermediate that is reached before that rise's top. B3LYP-D4, with estimated thermal terms, judges which minima off the path are so reached. But where such a minimum seemed deep enough to raise the barrier, and its way in lay within about 30 kJ/mol of that top, ωB97M-V at 25 °C settles it for all methods. Every method's barrier is along the path that is lowest by ωB97M-V, which needn't be its own lowest. Rates are Eyring's, with no tunnelling or recrossing. The continuum is that of pure water at 25 °C at every temperature, which is a rough stand-in for a hot or concentrated bath, and its own entropy is counted in the energy. Bringing molecules together costs a gas's entropy here, so a barrier from the separate reactants probably grows too fast with temperature, by roughly 15 kJ/mol in 100 K, and these rates give no reliable activation energy."}, "known_errors": "These calculations missed their check against measurements, in every method. On 31 measured rates of molecules in water, ωB97M-V's barriers are 13 kJ/mol (17%) off on average, which is over a hundredfold in rate. It orders 49 of 53 clearly different pairs of molecules' rates rightly, but its differences are about as far off as the measured ones are large. Against 19 etch rates of Si, Ge and their compounds, each taken as one site's barrier, it's 27 kJ/mol (30%) off, and orders only 16 of 21 clear pairs rightly, so it doesn't predict selectivities. Its 22 activation energies are 30 kJ/mol (51%) too low on average. No molecule tested an oxidation, fluoride's attack on Si, or any bond of Si or Ge but Si–O, and nothing tested HfO₂, ZrO₂, a low-k film or any III–V compound but AlN. For bonds of Ge, ωB97M-V rightly makes SiGe slower than Si in TMAH, but with a barrier 40 kJ/mol (46%) too high. That of Ge in H₂O₂ is 57 (83%) too high, which wrongly makes it slower than Si there, though it really etches far faster. In our oxidations by peroxides, ωB97M-V is on average 14 kJ/mol (about 12% of the barrier) above CCSD(T) at 100 highest saddles whose O–O is over 1.7 Å, by up to 49, but on average level with it at 292 shorter ones. So a barrier with a long O–O is probably too high, and its choice between two mechanisms with unlike O–O lengths is unreliable. The products' complex is the lowest oxidised form that was found, which may lie further steps beyond the last saddle. In our own tests, three new searches in place of the one, with an earlier and less thorough way of following them up, moved 102 barriers by 4 kJ/mol (6%) on average, 13 of them by over 10, and by at most 26. Converging and vibrating the structures again in a triple-zeta basis on every atom moved 21 smaller cases' barriers by 1.2 kJ/mol (1.4%) on average, and by at most 4. The forces leave out the grid's response. Adding it, on a finer grid, moved 34 structures' free energies by 0.3 kJ/mol on average (0.4% of a typical barrier), and by at most 3.", "separate_reactants": {"about": "The zero of every level is the cluster alone at 1 mol/L, and the etchant together with its waters at 1 mol/L, each in the continuum.", "cluster": {"centre": "Si2", "centre's_charge": 1.14, "centre's_neighbours": [{"atoms": "Si2–Ge5", "group": "GeH₃, which leaves", "length_ang": 2.399, "bond_order": 0.91, "charge": 0.15}, {"atoms": "Si2–O1", "group": "OH", "length_ang": 1.664, "bond_order": 0.75, "charge": -0.91, "hydrogen_bonds_accepted": 0, "angle_from_the_leaving_atom": 110}, {"atoms": "Si2–O3", "group": "OH", "length_ang": 1.664, "bond_order": 0.75, "charge": -0.91, "hydrogen_bonds_accepted": 0, "angle_from_the_leaving_atom": 110}, {"atoms": "Si2–Ge4", "group": "GeH₃", "length_ang": 2.386, "bond_order": 0.94, "charge": 0.19, "angle_from_the_leaving_atom": 115}], "highest_filled_eV": -9.09, "lowest_empty_eV": 0.843}, "etchant_with_its_waters": {"molecules": "H₂O₂ + 4 H₂O", "highest_filled_eV": -10.653}}, "mechanism": "oxidation in several steps", "lowest_path_found": [{"point": "the reactants' complex", "molecules": "Ge₂SiH₈O₂ + H₂O₂ + 4 H₂O", "free_energy_at_25_C_kJ_per_mol": {"ωB97M-V": 15.8, "PBE0-D3(BJ)": 8.2, "r²SCAN-D4": 8.3, "LC-ωPBE-D3(BJ)": 14.7, "ωB97M-V in C-PCM": 14.3}, "energy_without_thermal_terms_by_ωB97M-V_kJ_per_mol": -46.3, "centre": "Si2", "centre's_charge": 1.11, "centre's_neighbours": [{"atoms": "Si2–Ge5", "group": "GeH₃, which leaves", "length_ang": 2.393, "bond_order": 0.93, "charge": 0.18}, {"atoms": "Si2–O1", "group": "OH", "length_ang": 1.663, "bond_order": 0.75, "charge": -0.89, "hydrogen_bonds_accepted": 1, "angle_from_the_leaving_atom": 105}, {"atoms": "Si2–O3", "group": "OH", "length_ang": 1.661, "bond_order": 0.75, "charge": -0.89, "hydrogen_bonds_accepted": 1, "angle_from_the_leaving_atom": 111}, {"atoms": "Si2–Ge4", "group": "GeH₃", "length_ang": 2.394, "bond_order": 0.93, "charge": 0.17, "angle_from_the_leaving_atom": 116}]}, {"point": "saddle 1", "what": "Between the two ends of its descents, Si2–O7 forms and H23 moves from O7 to O8.", "unstable_mode_per_cm": "507i", "that_mode_mostly_changes": ["O7–H23", "O8–H23"], "free_energy_at_25_C_kJ_per_mol": {"ωB97M-V": 67.5, "PBE0-D3(BJ)": 64.1, "r²SCAN-D4": 52.3, "LC-ωPBE-D3(BJ)": 69.8, "ωB97M-V in C-PCM": 70.1}, "energy_without_thermal_terms_by_ωB97M-V_kJ_per_mol": 7.2, "centre": "Si2", "centre's_charge": 1.15, "centre's_neighbours": [{"atoms": "Si2–Ge5", "group": "GeH₃, which leaves", "length_ang": 2.411, "bond_order": 0.87, "charge": 0.14}, {"atoms": "Si2–O1", "group": "OH", "length_ang": 1.746, "bond_order": 0.58, "charge": -0.95, "hydrogen_bonds_accepted": 0, "angle_from_the_leaving_atom": 95}, {"atoms": "Si2–O3", "group": "OH", "length_ang": 1.714, "bond_order": 0.66, "charge": -0.84, "hydrogen_bonds_accepted": 2, "angle_from_the_leaving_atom": 116}, {"atoms": "Si2–Ge4", "group": "GeH₃", "length_ang": 2.407, "bond_order": 0.89, "charge": 0.15, "angle_from_the_leaving_atom": 122}, {"atoms": "Si2–O7", "group": "O(O)", "length_ang": 1.987, "bond_order": 0.38, "charge": -0.46, "hydrogen_bonds_accepted": 1, "angle_from_the_leaving_atom": 84}], "other_changing_bonds": [{"atoms": "O7–H23", "length_ang": 1.251, "bond_order": 0.38}, {"atoms": "O8–H23", "length_ang": 1.174, "bond_order": 0.46}]}, {"point": "intermediate 1", "what": "an adduct", "molecules": "Ge₂SiH₉O₄⁻ + H₃O⁺ + 3 H₂O", "free_energy_at_25_C_kJ_per_mol": {"ωB97M-V": 65.1, "PBE0-D3(BJ)": 60.0, "r²SCAN-D4": 48.7, "LC-ωPBE-D3(BJ)": 67.5, "ωB97M-V in C-PCM": 67.7}, "energy_without_thermal_terms_by_ωB97M-V_kJ_per_mol": 0.1, "centre": "Si2", "centre's_charge": 1.16, "centre's_neighbours": [{"atoms": "Si2–Ge5", "group": "GeH₃, which leaves", "length_ang": 2.424, "bond_order": 0.86, "charge": 0.14}, {"atoms": "Si2–O1", "group": "OH", "length_ang": 1.723, "bond_order": 0.64, "charge": -0.85, "hydrogen_bonds_accepted": 1, "angle_from_the_leaving_atom": 126}, {"atoms": "Si2–O3", "group": "OH", "length_ang": 1.775, "bond_order": 0.55, "charge": -0.9, "hydrogen_bonds_accepted": 1, "angle_from_the_leaving_atom": 88}, {"atoms": "Si2–Ge4", "group": "GeH₃", "length_ang": 2.406, "bond_order": 0.89, "charge": 0.13, "angle_from_the_leaving_atom": 120}, {"atoms": "Si2–O6", "group": "O(O)", "length_ang": 1.861, "bond_order": 0.48, "charge": -0.54, "hydrogen_bonds_accepted": 1, "angle_from_the_leaving_atom": 83}], "imaginary_modes_counted_as_real_per_cm": ["17i"]}, {"point": "saddle 2", "what": "Between the two ends of its descents, Ge5–O6 forms, Si2–Ge5 breaks, O6–O7 breaks, H22 moves from O8 to O9 and H25 moves from O9 to O7.", "unstable_mode_per_cm": "381i", "that_mode_mostly_changes": ["O6–O7", "Ge5–O6"], "free_energy_at_25_C_kJ_per_mol": {"ωB97M-V": 84.4, "PBE0-D3(BJ)": 64.8, "r²SCAN-D4": 34.9, "LC-ωPBE-D3(BJ)": 99.9, "ωB97M-V in C-PCM": 83.3}, "energy_without_thermal_terms_by_ωB97M-V_kJ_per_mol": 24.5, "centre": "Si2", "centre's_charge": 1.29, "centre's_neighbours": [{"atoms": "Si2–Ge5", "group": "GeH₃, which leaves", "length_ang": 2.554, "bond_order": 0.63, "charge": 0.08}, {"atoms": "Si2–O1", "group": "OH", "length_ang": 1.699, "bond_order": 0.66, "charge": -0.87, "hydrogen_bonds_accepted": 1, "angle_from_the_leaving_atom": 89}, {"atoms": "Si2–O3", "group": "OH", "length_ang": 1.757, "bond_order": 0.56, "charge": -0.86, "hydrogen_bonds_accepted": 2, "angle_from_the_leaving_atom": 166}, {"atoms": "Si2–Ge4", "group": "GeH₃", "length_ang": 2.414, "bond_order": 0.86, "charge": 0.1, "angle_from_the_leaving_atom": 93}, {"atoms": "Si2–O6", "group": "O(O)", "length_ang": 1.709, "bond_order": 0.67, "charge": -0.57, "hydrogen_bonds_accepted": 0, "angle_from_the_leaving_atom": 73}], "other_changing_bonds": [{"atoms": "Ge5–O6", "length_ang": 2.612, "bond_order": 0.14}, {"atoms": "O6–O7", "length_ang": 1.606, "bond_order": 0.83}, {"atoms": "O8–H22", "length_ang": 1.035, "bond_order": 0.63}, {"atoms": "O9–H22", "length_ang": 1.512, "bond_order": 0.2}]}, {"point": "the products' complex", "molecules": "Ge₂SiH₈O₃ + 5 H₂O", "free_energy_at_25_C_kJ_per_mol": {"ωB97M-V": -456.2, "PBE0-D3(BJ)": -439.2, "r²SCAN-D4": -452.1, "LC-ωPBE-D3(BJ)": -448.4, "ωB97M-V in C-PCM": -455.7}, "energy_without_thermal_terms_by_ωB97M-V_kJ_per_mol": -522.9, "centre": "Si2", "centre's_charge": 1.55, "centre's_neighbours": [{"atoms": "Si2–Ge5", "group": "GeH₃(O), which leaves", "length_ang": 3.216, "bond_order": 0, "charge": 0.82}, {"atoms": "Si2–O1", "group": "OH", "length_ang": 1.654, "bond_order": 0.72, "charge": -0.91, "hydrogen_bonds_accepted": 1}, {"atoms": "Si2–O3", "group": "OH", "length_ang": 1.635, "bond_order": 0.8, "charge": -0.93, "hydrogen_bonds_accepted": 0}, {"atoms": "Si2–Ge4", "group": "GeH₃", "length_ang": 2.384, "bond_order": 0.89, "charge": 0.14}, {"atoms": "Si2–O6", "group": "O(Ge)", "length_ang": 1.645, "bond_order": 0.74, "charge": -0.97, "hydrogen_bonds_accepted": 1}]}], "barrier": {"at_25_C_kJ_per_mol": {"ωB97M-V": 84.4, "PBE0-D3(BJ)": 64.8, "r²SCAN-D4": 52.3, "LC-ωPBE-D3(BJ)": 99.9, "ωB97M-V in C-PCM": 83.3}, "range_over_the_methods_kJ_per_mol": 47.6, "that_range_as_percent_of_ωB97M-V's_barrier": 56, "by_ωB97M-V_it_runs": "from the separate reactants to saddle 2", "its_parts_by_ωB97M-V_kJ_per_mol": {"energy_in_a_vacuum": 33.3, "the_continuum": -8.8, "zero_point_energy": 1.7, "thermal_enthalpy": -3.6, "minus_T_times_entropy": 61.8}, "the_same_rise_by_the_structures'_B3LYP-D4_kJ_per_mol": 68.0}, "rates": [{"celsius": 25, "barrier_by_ωB97M-V_kJ_per_mol": 84.4, "log10_of_the_rate_per_second_with_1_mol_per_L_of_etchant": {"ωB97M-V": -2.0, "PBE0-D3(BJ)": 1.4, "r²SCAN-D4": 3.6, "LC-ωPBE-D3(BJ)": -4.7, "ωB97M-V in C-PCM": -1.8}, "log10_of_the_dilute_rate_constant_from_the_separate_reactants_by_ωB97M-V_L_per_mol_s": -2.0}, {"celsius": 80, "barrier_by_ωB97M-V_kJ_per_mol": 96.4, "log10_of_the_rate_per_second_with_1_mol_per_L_of_etchant": {"ωB97M-V": -1.4, "PBE0-D3(BJ)": 1.5, "r²SCAN-D4": 3.4, "LC-ωPBE-D3(BJ)": -3.7, "ωB97M-V in C-PCM": -1.2}}], "net_reaction": {"about": "That bond's reaction with the neutral reagent, between separate molecules in the continuum with no explicit water, each at 1 mol/L but for water, which is pure. The path's own products may differ from these, as by taking up water. Against eight measured equilibria, ωB97M-V's net reactions are 28 kJ/mol (109%) too favourable for the four in which HF replaces a borate's OH, and 6 (47%) off on average for the rest.", "smiles": "OO + O[Si](O)([GeH3])[GeH3] >> O + O[Si](O)([GeH3])[O][GeH3]", "free_energy_at_25_C_kJ_per_mol": {"ωB97M-V": -470.1, "PBE0-D3(BJ)": -449.2, "r²SCAN-D4": -461.9, "LC-ωPBE-D3(BJ)": -463.4, "CCSD(T)": -476.9, "ωB97M-V in C-PCM": -467.3}, "energy_without_thermal_terms_by_ωB97M-V_kJ_per_mol": -485.3}, "other_saddles_or_held_points": {"about": "These are the structures' own B3LYP-D4 energies, with no thermal terms, above the reactants' complex. None is on the paths above.", "list": [{"between": ["intermediate 1", "a side reaction's product"], "is_a_saddle": true, "energy_kJ_per_mol": 68.2, "changing_bonds_ang": ["O–H 1.49", "O–H 1.30", "O–H 1.14", "O–H 1.05"]}, {"between": ["the products' complex", "an adduct"], "is_a_saddle": true, "energy_kJ_per_mol": 78.5, "changing_bonds_ang": ["O–H 1.02", "Si–Ge 2.57", "Ge–O 2.54", "O–O 1.66", "O–H 1.55"]}]}, "starts_in_the_search": 8882, "series": ["Si–GeH₃, with OH or GeH₃ on the centre, in which what changes is the number of GeH₃ groups on the centre", "Si(GeH₃)–GeH₃, with H or OH on the centre, in which what changes is the number of OH groups on the centre", "Si(GeH₃)–GeH₃, with OH or F on the centre, in which what changes is the number of F groups on the centre", "M(OH)₂ with two M′H₃ groups, one of which leaves, in which what changes is the elements M and M′", "Si(GeH₃)(OH)₂–GeH₃ with each etchant"], "structures_ang": {"the separate cluster": ["O -1.335 -1.035 1.150", "Si -0.541 0.064 0.185", "O -1.574 1.255 -0.349", "Ge 1.015 1.164 1.622", "Ge 0.428 -1.064 -1.697", "H -1.884 -1.717 0.731", "H -2.167 1.060 -1.092", "H 0.290 1.842 2.804", "H 2.030 0.153 2.190", "H 1.793 2.245 0.845", "H 1.190 -0.071 -2.600", "H 1.421 -2.152 -1.238", "H -0.665 -1.744 -2.552"], "the reactants' complex": ["O 0.272 -1.128 -1.042", "Si 1.170 -0.862 0.333", "O 0.482 0.317 1.278", "Ge 1.145 -2.832 1.692", "Ge 3.325 -0.168 -0.442", "O -2.142 0.594 1.927", "O -2.814 0.411 0.666", "O -2.157 -2.016 -0.426", "O 0.587 2.840 0.479", "O -0.354 0.967 -2.711", "O -1.750 2.335 -0.863", "H -0.634 -1.525 -0.883", "H -1.312 1.867 -1.627", "H 1.941 -2.624 2.998", "H -0.305 -3.208 2.073", "H 1.763 -4.031 0.944", "H 4.009 -1.296 -1.242", "H 3.206 1.067 -1.362", "H 4.241 0.202 0.742", "H -1.192 0.383 1.716", "H 0.585 1.277 1.005", "H -2.454 -1.178 0.007", "H -2.071 -2.657 0.296", "H -0.288 2.837 0.023", "H 0.495 3.467 1.212", "H -0.843 0.611 -3.469", "H -0.099 0.178 -2.174", "H -2.474 1.164 0.099", "H -2.333 3.006 -1.250"], "saddle 1": ["O -1.375 2.513 -1.227", "Si -0.275 1.488 -0.338", "O -1.385 0.185 -0.424", "Ge -0.169 2.870 1.630", "Ge 1.450 1.515 -2.022", "O 0.664 -0.078 1.979", "O 0.945 0.222 0.588", "O 1.504 -1.920 -0.401", "O -1.520 -1.683 1.526", "O -0.434 -1.767 -2.194", "O 0.363 -3.656 1.229", "H -1.134 3.451 -1.247", "H 0.819 -3.800 2.073", "H 1.197 2.876 2.353", "H -0.463 4.344 1.242", "H -1.239 2.498 2.686", "H 1.930 2.973 -2.235", "H 2.718 0.664 -1.781", "H 0.857 1.061 -3.381", "H -0.120 -0.683 1.936", "H -2.243 0.472 -0.776", "H 0.869 -1.957 -1.178", "H 1.259 -0.879 0.083", "H -1.643 -1.065 0.764", "H -2.299 -1.581 2.094", "H -0.871 -1.077 -1.643", "H -0.184 -1.309 -3.012", "H 1.169 -2.622 0.237", "H -0.390 -3.054 1.438"], "intermediate 1": ["O -1.268 -0.606 0.766", "Si -0.693 -0.320 -0.833", "O -1.469 1.275 -0.863", "Ge -2.066 -1.251 -2.576", "Ge 1.382 0.794 -1.405", "O 0.397 -1.825 -0.714", "O -0.285 -3.015 -0.192", "O 2.339 -1.740 1.193", "O -0.367 1.057 2.516", "O -0.757 3.079 1.000", "O 2.134 0.595 2.499", "H -1.120 -1.526 1.048", "H -2.432 1.251 -0.740", "H -1.718 -0.609 -3.943", "H -3.576 -0.977 -2.356", "H -1.927 -2.783 -2.784", "H 1.796 1.812 -0.312", "H 1.198 1.625 -2.701", "H 2.619 -0.103 -1.645", "H 3.195 -1.845 0.750", "H -0.653 -3.422 -0.998", "H 1.666 -1.762 0.464", "H -0.758 0.353 1.884", "H -1.538 3.609 1.222", "H -0.513 1.944 2.014", "H 2.545 1.271 1.936", "H -1.035 2.494 0.239", "H 0.658 0.885 2.533", "H 2.246 -0.261 1.998"], "saddle 2": ["O 0.206 0.906 1.291", "Si -0.953 0.829 0.051", "O 0.130 1.420 -1.200", "Ge -2.534 2.651 -0.019", "Ge -2.431 -0.590 1.576", "O -1.237 -0.656 -0.747", "O -0.669 -0.834 -2.239", "O 2.688 -1.583 -0.151", "O 1.125 -2.763 -1.779", "O 1.410 -1.396 2.067", "O 2.757 0.789 -1.117", "H 0.974 1.463 1.083", "H -0.049 2.301 -1.558", "H -2.018 3.937 -0.717", "H -2.980 3.062 1.405", "H -3.821 2.228 -0.769", "H -1.919 -2.006 1.971", "H -2.630 0.142 2.942", "H -3.878 -0.821 1.051", "H 2.745 -0.621 -0.513", "H -0.187 0.023 -2.302", "H 2.061 -2.101 -0.792", "H 0.652 -3.503 -1.367", "H 2.218 -1.534 0.761", "H 0.429 -2.073 -1.975", "H 1.970 -1.233 2.842", "H 0.924 -0.548 1.902", "H 1.809 1.088 -1.156", "H 3.208 1.423 -0.539"], "the products' complex": ["O 0.341 0.936 1.173", "Si -0.324 1.433 -0.258", "O -1.952 1.401 -0.110", "Ge 0.297 3.680 -0.757", "Ge 1.615 0.255 -2.537", "O 0.153 0.388 -1.436", "O 2.339 -0.825 0.980", "O -1.014 -2.110 -1.081", "O -2.935 -1.007 0.620", "O -1.082 -0.893 2.693", "O 0.426 -2.764 1.221", "H 1.156 0.360 1.120", "H -2.385 0.541 0.154", "H 1.832 3.824 -0.839", "H -0.206 4.648 0.335", "H -0.289 4.143 -2.107", "H 1.191 0.891 -3.867", "H 1.863 -1.253 -2.642", "H 2.758 1.015 -1.854", "H -0.599 -1.252 -1.332", "H 2.942 -0.870 1.737", "H -1.107 -2.615 -1.902", "H -2.395 -1.532 -0.012", "H -1.172 -0.694 3.637", "H -2.427 -1.056 1.460", "H 1.738 -1.609 1.074", "H -0.599 -0.132 2.293", "H -0.111 -2.253 1.863", "H -0.057 -2.650 0.372"]}, "run_times": ["search by a learned potential (OrbMol-v2) plus a model of solvation (29 atoms): 948 s on 32 vCPUs (AMD EPYC).", "convergence of saddles, with the descents to their ends, by B3LYP-D4 in C-PCM water, in PySCF, 4 runs (29 atoms): 687 to 1,651 s each on 16 vCPUs (AMD EPYC, Intel Xeon).", "relaxation of the lowest candidates by B3LYP-D4 in C-PCM water, in PySCF, 4 runs (29 atoms): 43 to 536 s each on 16 vCPUs (AMD EPYC, Intel Xeon).", "vibrations by B3LYP-D4 in C-PCM water, in PySCF, 5 runs (29 atoms): 660 to 1,106 s each on 32 vCPUs (AMD EPYC, Intel Xeon).", "search by a learned potential (OrbMol-v2) plus a model of solvation, 3 runs (13 to 16 atoms): 92 to 387 s each on 16 vCPUs (AMD EPYC, Intel Xeon).", "relaxation of the lowest candidates by B3LYP-D4 in C-PCM water, in PySCF, 5 runs (3 to 16 atoms): 17 to 197 s each on 4 vCPUs (AMD EPYC).", "vibrations by B3LYP-D4 in C-PCM water, in PySCF, 2 runs (13 to 14 atoms): 135 to 293 s each on 16 vCPUs (AMD EPYC, Intel Xeon).", "vibrations by B3LYP-D4 in C-PCM water, in PySCF, 3 runs (3 to 16 atoms): 7 to 370 s each on 4 vCPUs (AMD EPYC).", "search by a learned potential (OrbMol-v2) plus a model of solvation, 2 runs (3 to 4 atoms): 10 to 60 s each on 4 vCPUs (AMD EPYC).", "def2-TZVPD single points in PySCF, in four functionals in SMD water, and in ωB97M-V also in C-PCM and a vacuum, 5 runs (29 atoms): 636 to 939 s each on 8 vCPUs (AMD EPYC).", "def2-TZVPD single points in PySCF, in four functionals in SMD water, and in ωB97M-V also in C-PCM and a vacuum, 5 runs (3 to 16 atoms): 18 to 231 s each on 4 vCPUs (AMD EPYC, Intel Xeon)."]}